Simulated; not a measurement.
{"formula": "Ca2MoF8", "space_group": "C2/m", "property": "magnetic ordering temperature, exchange couplings and magnons", "method": {"name": "r²SCAN+U (U = 2.7 eV on Mo) fit to collinear orders' energies, with a classical Monte Carlo", "program": "The DFT code and UppASD 6.0.2", "known_error": "On oxides and fluorides with a U it was mostly too low, and came within a quarter of the measured ordering temperature for 7 of 9 in our first test but only 1 of 11 in a second, where it gave 0.1 to 2 times the measured one, and it was far too high for a ferromagnetic iodide."}, "notes": ["These values belong to the calculated collinear order, which may well not be the real one, and another order would have others.", "The couplings are from the energies of collinear orders, with the relaxed crystal held. 10 runs were made, in cells of up to 22 atoms. The k-meshes have 36 to 40 points.", "The model leaves out anisotropy, which can hold a collinear order against a small gain.", "The Curie–Weiss temperature is much rougher than an ordering temperature, and can have the wrong sign where couplings compete.", "A coupling's neighbours are the number of such pairs that an atom of its first site has, on average.", "With the same couplings, quantum spins S would have mean-field and Curie–Weiss temperatures (S + 1)/S times as large as these classical ones.", "With a U the couplings and magnons may still be too strong. Classical spins order too low, which can hide that in the temperature.", "The remaining notes are on the crystal's structure and ground state.", "The gap in r²SCAN+U may be too narrow, but a U on Mo or W can also open a gap in a crystal that is really a metal.", "r²SCAN+U can choose the wrong magnetic order, or give one to a crystal that really has none."], "caution": "Some of these results are doubtful; see the notes after them.", "structure": {"cell": {"a": 11.343, "b": 3.664, "c": 8.031, "beta": 105.85}, "sites": [["Ca", "4i", 0.2368, 0, 0.6888], ["Mo", "2a", 0, 0, 0], ["F", "4i", 0.0812, 0, 0.8103], ["F", "4i", 0.184, 0, 0.1275], ["F", "4i", 0.329, 0, 0.4687], ["F", "4i", 0.4497, 0, 0.8579]], "relaxed_in": "r²SCAN+U (U = 2.7 eV on Mo)", "starting_structure": "a calculated one from the Alexandria database"}, "values": {"curie_temperature_K": null, "mean_field_temperature_K": 8.9, "curie_weiss_temperature_K": 8.9, "model_keeps_the_order": false, "magnon_bandwidth_meV": null, "mean_spins_with_what_they_induce_μB": {"Mo": 2.0}, "chief_couplings": [{"pair": "Mo–Mo", "distance_Å": 3.66, "neighbours": 2, "J_meV": 1.15}, {"pair": "Mo–Mo", "distance_Å": 5.96, "neighbours": 4, "J_meV": 0.0}, {"pair": "Mo–Mo", "distance_Å": 8.03, "neighbours": 2, "J_meV": 0.0}]}, "ground_state": {"method": "r²SCAN+U", "program": "dft", "energy_above_hull_meV_per_atom": 71, "magnetic_order": "ferromagnetic", "kind_of_order_is_decided_in_this_method": false}, "notes_on_the_results": {"notes": ["They are fitted to E = −Σ J e·e over pairs of unit vectors, so a positive J favours parallel spins. There are 3 couplings, out to 8.0 Å, which take in those of longer bonds. The fit has no separate term for one bond within that reach, at 7.33 Å, so its coupling is either missing or taken in by others. The fit misses the energies by 0.00 meV per spin, where those energies span 2.3 meV per spin.", "All of one atom's couplings add up to: Mo +2.29 meV.", "Cooled in UppASD, the model ends in a spiral or canted state, under 0.01 meV per spin below this order. That gain is 0.3% of the cooled state's energy. In that state the Mo–Mo pairs at 5.96 Å that are parallel in this order have a mean cosine of −0.99.", "In a classical Monte Carlo (UppASD) the cooled state orders at 0.59 K, against 8.9 K in mean field. Since that state isn't the collinear order that was calculated, only the mean-field figure, which is nearly the same for both, is given as a value. Its couplings of over a twentieth of the strongest join the spins only into chains. The Monte Carlo's figure then rests on what little holds the order together, and on the shape of the sample that was simulated, so it isn't given as a value. Whether and where the real crystal orders would also depend on quantum fluctuations and on the anisotropy, which is left out.", "The remaining notes are on the crystal's structure and ground state.", "The magnetic order is undecided, since the lowest states are too close to rank with confidence.", "The gap depends on the order: in r²SCAN+U and on the same k-points, another state, with opposed spins and no net moment, has a gap that is 0.07 eV wider.", "A U works against bonds between atoms of Mo or W, and favours moments in their place. In this crystal, atoms of Mo or W have moments, and their polyhedra share edges or faces. Not all such neighbours really bond. But if these do, their moments, their couplings and the gap may be false, and a form with shorter bonds may be more stable."]}, "run_times": {"this_property": ["r²SCAN+U single point, 8 runs (22 atoms, spin-polarised): from 7 s (40 k-points) to 13 s (36 k-points) on 16 vCPUs (AMD EPYC), summing to 80 s.", "r²SCAN+U single point, 2 runs (22 atoms, 36 k-points, spin-polarised): 19 to 24 s each on 4 vCPUs (AMD EPYC).", "UppASD, classical Heisenberg Monte Carlo temperature scan with the model's ground state (1 spin and 4 couplings per cell, supercells of some thousands of spins): 38 s on 16 vCPUs (AMD EPYC).", "Together these used 34 vCPU-minutes."]}}